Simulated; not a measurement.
{"property": "core-level binding energies and their shifts (XPS)", "surface": "bare Ta(110)", "species": "SiMe3Cl (chlorotrimethylsilane), after a reaction on the surface. It is split into C3H9Si (bonded to the surface's Ta) and Cl (bonded to the surface's Ta). Within the adsorbate 1 Si–Cl bond opened.", "structure_from": "r²SCAN+rVV10 in our DFT code relaxed it, after a search with a learned potential. That search was for the whole adsorbate and met this product on the way, so other products may lie lower, and the barrier to it wasn't calculated. In that functional it lies at -3.05 eV from the clean slab and the free adsorbate.", "series": ["Core levels of the products of the adsorption of trimethylsilyl compounds, Me3SiX, on bare Ta(110), changing the group X", "Core levels of the products of the adsorption of SiMe3Cl on the close-packed faces of bare metals, changing the metal"], "slab": "The slab was cut from the bulk crystal, with 4 atomic layers. The lowest 2 are held at the bulk's places. Here its cell has 64 Ta, Si, 3 C, 9 H and Cl in all, on 1.23 nm², which makes 0.81 of the added species per nm².", "definition": "A binding energy is the energy that takes one electron out of that atom's core shell, with the other electrons relaxed and the nuclei held, as in the main line of an X-ray photoelectron spectrum (XPS). It counts from the Fermi level. For a shift from a gas, the clean face's work function is added. A shift is this line less the other, so that a positive one is a higher binding energy. Its initial-state part is the change in the depth of the shell's Kohn–Sham level without a hole, and its final-state part is the rest, which is negative where the hole is better screened. Satellites, multiplets and vibrations are left out.", "method": "Plane-wave PAW DFT in VASP 6.6.1, in r²SCAN, RPBE and PBEsol, all on that one structure, with a cutoff of 450 eV, real-space projectors, Gaussian smearing of 0.15 eV, a shifted 3×3 mesh, and the Coulomb kernel cut off across the vacuum. The PAW files are Ta_pv, Si_GW, C, H and Cl_GW. Each energy is the difference of two self-consistent total energies, with and without the hole (ΔSCF). The hole is spherical and has no spin, and the rest of the core is frozen. The runs have no spin. The electron goes to the Fermi level. Our own classical correction, for a charge and its mirror image with the calculated dipole, takes out the repulsion of the hole's periodic images. Charges are Bader's, from critic2, and count the hole's own. They're only a rough guide to a shift, since a hole makes its atom's basin swell, and the border between two atoms of one element moves easily. So a species' gain of Bader electrons overstates what the hole draws from the slab, most of all where its atom is bonded to the surface. A bond here is a distance within about 0.4 Å of the sum of two covalent radii. For H that is 0.3 Å, so a line's fragment may be named without an H that bridges to the surface.", "scale": "The calculation gives only differences, so each functional is made to match one measured line of each element, which no shift depends on: Si 2p3/2 at 107.1 eV in SiH4 gas (our estimate from the 107.3 eV that Ozaki et al., 2016 give for Si 2p, which we take for the doublet's centre); Cl 2p3/2 at 207.39 eV in HCl gas (as given by Beach, 1985); C 1s at 290.84 eV in CH4 gas (as given by Wang and Chong, 2025); Ta 4f7/2 at 21.6 eV from the Fermi level in tantalum (as given by the X-Ray Data Booklet).", "known_errors": "Our lab check was on faces of metals, clean and with atoms or small molecules. r²SCAN missed 19 measured shifts of the substrate's own top atoms by 0.07 eV on average, or 20% of their mean size (RPBE by 0.06 eV and PBEsol by 0.06 eV), and by 0.1 at most, and had the right sign in 15 of the 15 of 0.2 eV or more. It missed 34 binding energies by 0.20 eV on average, or 0.05% (RPBE by 0.26 eV and PBEsol by 0.27 eV), and by 0.7 at most. In a change of those from one species or surface to another it missed by 0.29 eV, or 23% of the changes' mean size. That met our own marks. It had no case like this one, with such a species on this sort of substrate, so these values' errors may be larger. On the molecules by which we chose the PAW files, r²SCAN's shifts differed on average from those of all-electron PySCF, whose whole core relaxes, by 0.18 eV for Si (7%; 6 molecules; 0.11 eV in the final-state part alone), 0.09 eV for Cl (3%; 7 molecules; 0.03 eV in the final-state part alone), 0.05 eV for C (1%; 10 molecules; 0.03 eV in the final-state part alone) and 0.19 eV for Ta (6%; 3 molecules; 0.07 eV in the final-state part alone). In tests on Al, Cu or Ru, a line moved by 0.02 eV on average and 0.07 at most with the holes twice as far apart, at the same coverage (6 holes, in PBEsol); by 0.01 eV on average and 0.02 at most with a finer k-mesh (6 holes, in PBEsol); by 0.04 eV on average and 0.14 at most with a cutoff of 600 eV and exact projectors (6 holes, in r²SCAN). At the top of a tall species the holes' distance moved one by 0.11 eV. No thicker slab of a metal was tested. No shift of a surface species from a free molecule was checked against measurements, and such a one also has the error of the face's vacuum level. The lines are for this coverage, and include the field of the species in the other cells. In three PBEsol tests outside metals, a quarter of the coverage moved a line by 0.14 to 0.37 eV, or 14 to 27% of the species' change to the vacuum level. A line also depends on its structure: bonds 0.02 Å shorter moved one molecule's Hf 4f by 0.22 eV.", "substrate": {"about": "Its own lines are of a hole in a supercell of 64 atoms of the bulk crystal, at the slab's calculated lattice. The scales' crystals have lattices of their own, so even a pure metal's line can differ a little from the one that sets its scale.", "binding_energy_eV": {"Ta 4f7/2": {"r²SCAN": 21.57, "RPBE": 21.57, "PBEsol": 21.57}}, "clean_face's_work_function_eV": {"r²SCAN": 4.89, "RPBE": 4.66, "PBEsol": 4.88}, "work_function_with_the_species_in_r²SCAN_eV": 4.03}, "lines": [{"line": "Si 2p3/2", "atom": "Si1", "which_is": "Si in C3H9Si, bonded to 3 C, and to 3 Ta of the surface", "atoms_like_it_with_itself": 1, "bond_lengths_ang": {"C": [1.89, 1.93, 1.93], "surface Ta": [2.74, 2.79, 2.79]}, "height_over_the_clean_face's_outermost_heavy_atom_ang": 2.3, "binding_energy_eV": {"r²SCAN": 99.77, "RPBE": 99.83, "PBEsol": 99.87}, "shifts": [{"from": "free SiMe3Cl's Si bonded to 3 C and Cl", "eV": {"r²SCAN": -2.26, "RPBE": -2.32, "PBEsol": -2.15}, "initial-state_part_in_r²SCAN_eV": 0.54, "final-state_part_in_r²SCAN_eV": -2.8}], "in_r²SCAN": {"bader_charge_without_and_with_the_hole_e": [1.54, 0.76], "species'_gain_of_bader_electrons_with_the_hole": 0.81, "correction_for_the_hole's_images_already_included_eV": -0.01}}, {"line": "Cl 2p3/2", "atom": "Cl2", "which_is": "Cl, bonded to 3 Ta of the surface", "atoms_like_it_with_itself": 1, "bond_lengths_ang": {"surface Ta": [2.54, 2.56, 2.67]}, "height_over_the_clean_face's_outermost_heavy_atom_ang": 1.9, "binding_energy_eV": {"r²SCAN": 199.8, "RPBE": 199.81, "PBEsol": 199.82}, "shifts": [{"from": "free SiMe3Cl's Cl bonded to Si", "eV": {"r²SCAN": -0.63, "RPBE": -0.79, "PBEsol": -0.62}, "initial-state_part_in_r²SCAN_eV": 2.52, "final-state_part_in_r²SCAN_eV": -3.15}], "in_r²SCAN": {"bader_charge_without_and_with_the_hole_e": [-0.75, -0.18], "species'_gain_of_bader_electrons_with_the_hole": 0.47, "correction_for_the_hole's_images_already_included_eV": 0.0}}, {"line": "C 1s", "atom": "C3", "which_is": "C in C3H9Si, bonded to 3 H and Si, and to Ta of the surface", "atoms_like_it_with_itself": 2, "bond_lengths_ang": {"H": [1.09, 1.09, 1.12], "Si": [1.93], "surface Ta": [2.67]}, "height_over_the_clean_face's_outermost_heavy_atom_ang": 2.8, "binding_energy_eV": {"r²SCAN": 283.91, "RPBE": 283.96, "PBEsol": 283.98}, "shifts": [{"from": "free SiMe3Cl's C bonded to 3 H and Si", "eV": {"r²SCAN": -1.35, "RPBE": -1.49, "PBEsol": -1.33}, "initial-state_part_in_r²SCAN_eV": 1.57, "final-state_part_in_r²SCAN_eV": -2.92}], "in_r²SCAN": {"bader_charge_without_and_with_the_hole_e": [-0.72, -1.41], "species'_gain_of_bader_electrons_with_the_hole": 0.59, "correction_for_the_hole's_images_already_included_eV": -0.02}}, {"line": "C 1s", "atom": "C4", "which_is": "C in C3H9Si, bonded to 3 H and Si", "atoms_like_it_with_itself": 1, "bond_lengths_ang": {"H": [1.09, 1.09, 1.1], "Si": [1.89]}, "height_over_the_clean_face's_outermost_heavy_atom_ang": 3.5, "binding_energy_eV": {"r²SCAN": 283.83, "RPBE": 283.88, "PBEsol": 283.87}, "shifts": [{"from": "free SiMe3Cl's C bonded to 3 H and Si", "eV": {"r²SCAN": -1.43, "RPBE": -1.57, "PBEsol": -1.44}, "initial-state_part_in_r²SCAN_eV": 0.87, "final-state_part_in_r²SCAN_eV": -2.3}], "in_r²SCAN": {"bader_charge_without_and_with_the_hole_e": [-0.74, -1.4], "species'_gain_of_bader_electrons_with_the_hole": 0.58, "correction_for_the_hole's_images_already_included_eV": -0.06}}, {"line": "Ta 4f7/2", "atom": "Ta5", "which_is": "surface Ta bonded to H and 10 Ta, and to C and Si of the species", "atoms_like_it_with_itself": 2, "bond_lengths_ang": {"H": [2.17], "Ta": "2.79 to 3.37", "species C": [2.66], "species Si": [2.79]}, "height_over_the_clean_face's_outermost_heavy_atom_ang": 0.2, "binding_energy_eV": {"r²SCAN": 22.09, "RPBE": 22.07, "PBEsol": 22.07}, "shifts": [{"from": "the substrate's own line", "eV": {"r²SCAN": 0.52, "RPBE": 0.5, "PBEsol": 0.5}, "initial-state_part_in_r²SCAN_eV": 0.61, "final-state_part_in_r²SCAN_eV": -0.09}], "in_r²SCAN": {"bader_charge_without_and_with_the_hole_e": [0.18, -0.55], "correction_for_the_hole's_images_already_included_eV": 0.0}}, {"line": "Ta 4f7/2", "atom": "Ta6", "which_is": "surface Ta bonded to 10 Ta, and to Si of the species", "atoms_like_it_with_itself": 1, "bond_lengths_ang": {"Ta": "2.77 to 3.30", "species Si": [2.74]}, "height_over_the_clean_face's_outermost_heavy_atom_ang": 0.0, "binding_energy_eV": {"r²SCAN": 21.87, "RPBE": 21.85, "PBEsol": 21.85}, "shifts": [{"from": "the substrate's own line", "eV": {"r²SCAN": 0.3, "RPBE": 0.28, "PBEsol": 0.29}, "initial-state_part_in_r²SCAN_eV": 0.37, "final-state_part_in_r²SCAN_eV": -0.07}], "in_r²SCAN": {"bader_charge_without_and_with_the_hole_e": [0.09, -0.66], "correction_for_the_hole's_images_already_included_eV": 0.0}}, {"line": "Ta 4f7/2", "atom": "Ta7", "which_is": "surface Ta bonded to 10 Ta, and to Cl of the species", "atoms_like_it_with_itself": 3, "bond_lengths_ang": {"Ta": "2.79 to 3.30", "species Cl": [2.67]}, "height_over_the_clean_face's_outermost_heavy_atom_ang": 0.0, "binding_energy_eV": {"r²SCAN": 22.04, "RPBE": 22.01, "PBEsol": 22.02}, "shifts": [{"from": "the substrate's own line", "eV": {"r²SCAN": 0.48, "RPBE": 0.45, "PBEsol": 0.46}, "initial-state_part_in_r²SCAN_eV": 0.6, "final-state_part_in_r²SCAN_eV": -0.12}], "in_r²SCAN": {"bader_charge_without_and_with_the_hole_e": [0.1, -0.59], "correction_for_the_hole's_images_already_included_eV": 0.0}}], "agreement_of_the_functionals": {"shifts_whose_sign_they_agree_on": 7, "shifts_whose_sign_they_disagree_on": 0, "their_mean_span": "0.10 eV, or 10% of the shifts' mean size"}, "clean_face's_top_atoms'_binding_energies_in_r²SCAN_eV": ["Ta bonded to 10 Ta, 0.0 Å deep: 21.91", "Ta bonded to 14 Ta, 2.2 Å deep: 21.58"], "structure": {"about": "In Å, with z along the outward normal. The atoms with lines are numbered, and the rest of the species and the slab's nearest atoms follow.", "cell_ang": [[11.41, 0.0, 0.0], [-3.803, 10.757, 0.0], [0.0, 0.0, 22.0]], "atoms": ["Si1 0.00 0.00 0.00", "Cl2 0.95 -4.65 -0.41", "C3 0.04 1.85 0.55", "C4 1.15 -0.84 1.24", "Ta5 -1.58 -0.93 -2.10", "Ta6 1.24 -0.86 -2.29", "Ta7 -0.66 -3.56 -2.24", "H 0.10 2.73 -0.15", "H -0.86 2.06 1.13", "H 0.92 1.99 1.19", "H 0.81 -0.61 2.26", "H 1.15 -1.92 1.12", "H 2.18 -0.48 1.13", "C -1.74 -0.62 0.54", "H -1.61 -1.52 1.15", "H -2.22 0.16 1.14", "H -2.57 -0.91 -0.17", "Ta 0.38 1.81 -2.09", "Ta 2.33 -3.52 -2.23", "Ta 0.26 -6.34 -2.21", "Ta 0.32 -2.24 -4.51", "Ta 2.24 0.45 -4.52", "Ta -1.57 -4.92 -4.51", "Ta -3.46 -3.56 -2.29", "Ta -4.47 -0.88 -2.30", "Ta -0.59 4.49 -2.30", "Ta -2.51 -2.23 -4.51", "Ta 4.14 -0.93 -2.28", "Ta -0.60 0.44 -4.47", "Ta -2.58 1.84 -2.30", "Ta 1.29 -4.93 -4.46", "Ta 3.20 -2.23 -4.54", "Ta 3.19 1.79 -2.29", "Ta -2.54 -6.26 -2.29", "Ta -3.46 0.45 -4.51", "Ta 2.24 4.45 -2.29"]}, "run_times": ["the ground state of a slab in VASP, in PBEsol and then RPBE and then r²SCAN (78 atoms): 2,062 s on 16 vCPUs (AMD EPYC).", "a core hole of a slab in VASP, in PBEsol and then RPBE and then r²SCAN, 7 runs (78 atoms): 1,715 to 3,262 s each on 16 vCPUs (AMD EPYC, Intel Xeon)."]}